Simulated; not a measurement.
{"material": "Ti₅Ge₃ on α-Ga₂O₃(11-20)", "family": "contacts to zinc oxide and gallium oxide", "design": {"semiconductor": "alpha-Ga2O3", "face": "(11-20)", "contact": "Ti5Ge3"}, "name": "Ti₅Ge₃ on α-Ga₂O₃(11-20)", "semiconductor": "alpha-Ga2O3", "semiconductor_face": "(11-20)", "contact": "Ti5Ge3", "contact_structure": "Mn₅Si₃ type", "contact_space_group": "P6_3/mcm", "spin": "none, so any magnetic order is left out", "terminating_element": null, "segregated_element": null, "method": "Periodic cells of alternating semiconductor and contact, each with two interfaces and its own orientation of the contact, which takes the strain. The learned potential PET-MAD chose each cell's endings and arrangement. Our DFT code then relaxed all but the semiconductor's middle in r²SCAN (PAW, 480 eV). A barrier joins r²SCAN's Fermi level to the bulk's HSE06 band edges through the electrostatic potential in that middle, with spin–orbit coupling in the valence edge. It and the interface energy are means of the cell's two interfaces. The interface energy is against the bulk semiconductor and the strained contact, whose strain energy is the learned potential's, at the chemical potentials given, which are in the middle of any range that is left free, and against the pure element for any added atoms. That with no reservoir has each cell at the potentials that favour it least, of those that the two crystals allow. A relaxation has settled once its forces are under 0.12 eV/Å and the next step promises under 0.03 eV, or once they are under 0.35 eV/Å and two steps have gained under 0.03 eV.", "check_against_measurements": {"summary": "This method failed its comparison with measurements on such contacts. Against published electron barriers of 28 contacts on ZnO and β-Ga₂O₃, it was 0.57 eV off (root mean square), and 0.28 eV too low on average. The difference between two contacts was 0.75 eV off, which is worse than the 0.25 eV of predicting none, as it makes barriers vary with the metal far more than measured ones do. Compounds and interface energies are unchecked. That comparison came before the search was made to favour stoichiometric faces, and a rerun of most of its cases was still worse than predicting none. The calculated gaps of ZnO and β-Ga₂O₃ are only 2.50 and 4.19 eV, against a measured 3.35 (as quoted in Allen's thesis, University of Canterbury, 2008) and 4.88 (as quoted by Mock et al., Physical Review B 96, 245205, 2017), so hole barriers are probably too low. So these values are this method's, and aren't known to be a real contact's.", "properties": {}}, "notes": ["every interface is clean and at 0 K; the search lets the outer 3 to 4 Å of each crystal mix, which for a reactive metal can take up most or all of the contact, as that may be only 11 Å thick", "the search is short and can miss the lowest arrangement, and the barriers have no image lowering or band bending", "the k-mesh is shifted to leave out the zone's centre, so states at a band's very edge aren't sampled; a negative barrier means that the Fermi level lies in the band, and its size is rough", "VASP supplied the band edges' small steps from the k-mesh to the true extrema, and the spin–orbit shift", "in choosing the cells, any more or less O than a stoichiometric face has was priced at whichever end of the semiconductor's range of chemical potentials favours it least"], "caution": "Some of these results are doubtful; see the notes after them.", "electron_barrier_eV": 0.5, "hole_barrier_eV": 4.13, "hse06_band_gap_eV": 4.62, "interface_energy_J_per_m2": -3.12, "interface_energy_with_no_reservoir_J_per_m2": -0.11, "values_are": "means over the cells", "cells_without_a_result": 0, "barrier_standard_error_eV": 0.37, "barrier_standard_error_is": "from the difference between a cell's two interfaces", "chemical_potentials_against_the_elements_eV": {"Ga": -2.59, "O": -1.72, "Ti": -0.61, "Ge": -1.01}, "cells": [{"contact_face": "(10-10)", "contact_strains_percent": [4.8, -5.9], "area_angstrom2": 38.7, "formula": "Ga32Ge12O55Ti24", "electron_barrier_eV": 0.5, "hole_barrier_eV": 4.13, "interface_energy_J_per_m2": -3.12, "rough_electron_barriers_at_the_semiconductors_upper_and_lower_faces_from_the_field_in_its_middle_eV": [0.13, 0.87], "k_mesh": [6, 4, 1], "largest_force_eV_per_angstrom": 0.041, "relaxation_settled": true, "thickest_mixed_layer_angstrom": 0.5, "contact_atoms": 36, "contact_atoms_over_3.6_angstrom_from_the_semiconductors": 21, "structure_from_the_learned_potential": {"lattice_angstrom": [[5.325, 0.0, 0.0], [0.659, 7.264, 0.0], [2.374, -0.075, 36.497]], "species": ["Ti", "Ti", "Ge", "Ge", "Ge", "Ge", "Ti", "Ti", "Ti", "Ti", "O", "O", "O", "O", "O", "O", "Ga", "Ga", "Ga", "Ga", "O", "O", "O", "O", "O", "O", "Ga", "Ga", "Ga", "Ga", "O", "O", "O", "O", "O", "O", "Ga", "Ga", "Ga", "Ga", "O", "O", "O", "O", "O", "O", "Ga", "Ga", "Ga", "Ga", "O", "O", "O", "O", "O", "O", "Ga", "Ga", "Ga", "Ga", "O", "O", "O", "O", "O", "O", "Ga", "Ga", "Ga", "Ga", "O", "O", "O", "O", "O", "O", "Ga", "Ga", "Ga", "Ga", "O", "O", "O", "O", "O", "O", "Ga", "Ga", "Ga", "Ga", "O", "O", "O", "O", "O", "O", "Ti", "Ti", "Ti", "Ti", "O", "Ge", "Ge", "Ti", "Ti", "Ti", "Ti", "Ti", "Ti", "Ge", "Ge", "Ge", "Ge", "Ti", "Ti", "Ti", "Ti", "Ge", "Ge", "Ti", "Ti", "Ti", "Ti"], "cartesian_positions_angstrom": [[2.827, 1.799, -14.186], [5.491, 1.808, -14.158], [4.305, 4.034, -13.826], [2.001, 6.835, -13.825], [1.567, 3.389, -12.504], [4.103, 0.227, -12.497], [3.164, 5.442, -11.953], [1.498, 0.978, -11.439], [4.159, 2.642, -11.441], [5.83, 5.44, -11.171], [4.147, 4.416, -10.574], [2.181, 6.472, -10.571], [5.492, 1.815, -10.221], [2.829, 1.812, -9.934], [1.155, 4.377, -9.465], [5.169, 6.515, -9.462], [1.388, 2.593, -8.798], [4.272, 1.036, -8.795], [4.649, 4.696, -8.646], [1.67, 6.2, -8.644], [4.73, 2.896, -8.018], [0.929, 0.736, -8.016], [3.16, 5.447, -7.771], [5.822, 5.446, -7.16], [2.112, 2.923, -7.052], [3.548, 0.708, -7.051], [1.632, 1.064, -6.25], [4.024, 2.567, -6.252], [1.976, 4.655, -6.205], [4.34, 6.239, -6.207], [3.86, 4.339, -5.496], [2.456, 6.555, -5.496], [5.49, 1.815, -5.279], [2.827, 1.815, -4.758], [1.2, 4.339, -4.5], [5.115, 6.556, -4.501], [1.357, 2.582, -3.738], [4.298, 1.05, -3.738], [4.627, 4.682, -3.738], [1.687, 6.214, -3.738], [0.873, 0.713, -2.982], [4.781, 2.919, -2.982], [3.157, 5.448, -2.76], [5.819, 5.448, -2.225], [3.536, 0.713, -2.003], [2.119, 2.919, -2.003], [4.349, 6.214, -1.246], [1.965, 4.682, -1.246], [1.635, 1.05, -1.246], [4.019, 2.582, -1.246], [3.865, 4.345, -0.489], [2.449, 6.551, -0.489], [5.49, 1.816, -0.267], [2.827, 1.816, 0.267], [1.203, 4.345, 0.489], [5.111, 6.551, 0.489], [1.357, 2.582, 1.246], [4.298, 1.05, 1.246], [4.627, 4.682, 1.246], [1.687, 6.214, 1.246], [0.873, 0.713, 2.003], [4.781, 2.919, 2.003], [3.157, 5.448, 2.225], [0.494, 5.448, 2.76], [3.536, 0.713, 2.982], [2.119, 2.919, 2.982], [4.349, 6.214, 3.738], [1.965, 4.682, 3.738], [1.635, 1.05, 3.738], [4.019, 2.582, 3.738], [3.863, 4.34, 4.518], [2.453, 6.558, 4.523], [5.489, 1.812, 4.755], [2.824, 1.817, 5.282], [1.209, 4.347, 5.52], [5.107, 6.546, 5.508], [4.299, 1.058, 6.223], [4.634, 4.663, 6.222], [1.676, 6.244, 6.222], [1.354, 2.562, 6.239], [4.783, 2.921, 7.036], [0.871, 0.72, 7.058], [3.145, 5.419, 7.231], [5.77, 5.456, 7.789], [3.542, 0.731, 7.981], [2.102, 2.905, 8.026], [1.935, 4.687, 8.638], [4.293, 6.253, 8.685], [4.0, 2.527, 8.729], [1.577, 1.086, 8.822], [2.384, 6.52, 9.42], [3.964, 4.28, 9.564], [5.45, 1.863, 9.838], [2.882, 1.731, 10.285], [1.513, 4.312, 10.518], [4.67, 6.469, 10.636], [5.038, 4.532, 11.098], [2.599, 5.921, 11.312], [4.431, 1.096, 11.377], [1.774, 2.51, 11.738], [1.035, 0.458, 11.782], [4.186, 6.05, 13.453], [1.535, 4.577, 13.459], [4.188, 3.344, 13.463], [1.616, 7.268, 13.638], [3.72, 0.757, 15.082], [1.371, 2.634, 15.136], [5.525, 5.326, 15.613], [2.866, 5.33, 15.705], [1.045, 0.308, 16.149], [4.045, 3.089, 16.051], [4.39, 6.741, 17.505], [1.353, 3.954, 17.518], [2.547, 1.722, 17.892], [5.202, 1.724, 17.967], [1.723, 6.276, 18.49], [4.027, 4.4, 18.44], [1.226, 0.984, 20.112], [3.857, 2.465, 20.11], [1.215, 3.64, 20.108], [4.526, 7.071, 20.103], [4.033, 4.473, 21.637], [1.698, 6.25, 21.651]]}, "structure_relaxed_in_r2scan": {"lattice_angstrom": [[5.325, 0.0, 0.0], [0.659, 7.264, 0.0], [2.365, -0.146, 36.454]], "species": ["Ti", "Ti", "Ge", "Ge", "Ge", "Ge", "Ti", "Ti", "Ti", "Ti", "O", "O", "O", "O", "O", "O", "Ga", "Ga", "Ga", "Ga", "O", "O", "O", "O", "O", "O", "Ga", "Ga", "Ga", "Ga", "O", "O", "O", "O", "O", "O", "Ga", "Ga", "Ga", "Ga", "O", "O", "O", "O", "O", "O", "Ga", "Ga", "Ga", "Ga", "O", "O", "O", "O", "O", "O", "Ga", "Ga", "Ga", "Ga", "O", "O", "O", "O", "O", "O", "Ga", "Ga", "Ga", "Ga", "O", "O", "O", "O", "O", "O", "Ga", "Ga", "Ga", "Ga", "O", "O", "O", "O", "O", "O", "Ga", "Ga", "Ga", "Ga", "O", "O", "O", "O", "O", "O", "Ti", "Ti", "Ti", "Ti", "O", "Ge", "Ge", "Ti", "Ti", "Ti", "Ti", "Ti", "Ti", "Ge", "Ge", "Ge", "Ge", "Ti", "Ti", "Ti", "Ti", "Ge", "Ge", "Ti", "Ti", "Ti", "Ti"], "cartesian_positions_angstrom": [[2.822, 1.809, -14.186], [5.486, 1.812, -14.167], [4.263, 4.022, -13.804], [2.035, 6.863, -13.804], [1.538, 3.397, -12.506], [4.114, 0.233, -12.502], [3.158, 5.448, -11.902], [1.519, 0.965, -11.435], [4.131, 2.665, -11.433], [5.823, 5.447, -11.162], [4.155, 4.425, -10.543], [2.161, 6.471, -10.539], [5.489, 1.816, -10.212], [2.827, 1.815, -9.918], [1.161, 4.384, -9.414], [5.153, 6.51, -9.413], [1.384, 2.587, -8.807], [4.27, 1.044, -8.807], [4.65, 4.701, -8.639], [1.664, 6.196, -8.638], [4.728, 2.904, -7.993], [0.927, 0.729, -7.991], [3.157, 5.449, -7.729], [5.82, 5.447, -7.116], [2.106, 2.914, -7.023], [3.548, 0.717, -7.023], [1.633, 1.066, -6.253], [4.022, 2.566, -6.255], [1.976, 4.653, -6.207], [4.338, 6.242, -6.207], [3.853, 4.331, -5.467], [2.461, 6.564, -5.467], [5.489, 1.817, -5.255], [2.828, 1.816, -4.726], [1.203, 4.343, -4.478], [5.111, 6.552, -4.478], [1.357, 2.582, -3.738], [4.298, 1.05, -3.738], [4.627, 4.682, -3.738], [1.687, 6.214, -3.738], [0.873, 0.713, -2.982], [4.781, 2.919, -2.982], [3.157, 5.448, -2.76], [5.819, 5.448, -2.225], [3.536, 0.713, -2.003], [2.119, 2.919, -2.003], [4.349, 6.214, -1.246], [1.965, 4.682, -1.246], [1.635, 1.05, -1.246], [4.019, 2.582, -1.246], [3.865, 4.345, -0.489], [2.449, 6.551, -0.489], [5.49, 1.816, -0.267], [2.827, 1.816, 0.267], [1.203, 4.345, 0.489], [5.111, 6.551, 0.489], [1.357, 2.582, 1.246], [4.298, 1.05, 1.246], [4.627, 4.682, 1.246], [1.687, 6.214, 1.246], [0.873, 0.713, 2.003], [4.781, 2.919, 2.003], [3.157, 5.448, 2.225], [0.494, 5.448, 2.76], [3.536, 0.713, 2.982], [2.119, 2.919, 2.982], [4.349, 6.214, 3.738], [1.965, 4.682, 3.738], [1.635, 1.05, 3.738], [4.019, 2.582, 3.738], [3.866, 4.346, 4.491], [2.45, 6.554, 4.499], [5.49, 1.816, 4.723], [2.831, 1.821, 5.253], [1.204, 4.342, 5.482], [5.117, 6.553, 5.476], [4.303, 1.06, 6.23], [4.635, 4.669, 6.218], [1.683, 6.238, 6.227], [1.362, 2.57, 6.238], [4.786, 2.923, 7.004], [0.879, 0.731, 7.007], [3.149, 5.418, 7.189], [5.788, 5.455, 7.744], [3.548, 0.726, 7.952], [2.119, 2.919, 7.989], [1.943, 4.687, 8.66], [4.304, 6.235, 8.685], [4.022, 2.566, 8.743], [1.609, 1.085, 8.791], [2.384, 6.528, 9.362], [3.967, 4.335, 9.543], [5.476, 1.844, 9.777], [2.899, 1.762, 10.234], [1.498, 4.334, 10.504], [4.642, 6.539, 10.577], [5.02, 4.578, 11.226], [2.634, 5.886, 11.249], [4.473, 1.067, 11.314], [1.807, 2.476, 11.695], [1.071, 0.48, 11.75], [4.179, 6.003, 13.426], [1.528, 4.508, 13.434], [4.193, 3.236, 13.463], [1.608, 7.229, 13.585], [3.692, 0.704, 15.097], [1.316, 2.571, 15.15], [5.507, 5.263, 15.597], [2.846, 5.27, 15.684], [1.004, 0.237, 16.118], [4.019, 3.033, 16.049], [4.377, 6.687, 17.49], [1.326, 3.888, 17.504], [2.524, 1.657, 17.873], [5.182, 1.656, 17.956], [1.706, 6.209, 18.454], [4.012, 4.35, 18.415], [1.231, 0.901, 20.085], [3.817, 2.421, 20.082], [1.18, 3.555, 20.086], [4.523, 7.03, 20.082], [4.044, 4.427, 21.596], [1.663, 6.166, 21.609]]}}], "notes_on_the_results": {"notes": ["in cell 1 one or more of the contact's atoms have at least four O neighbours, as in their oxide, which the mixed layer's thickness can miss; the barrier is that of this reacted interface", "in cell 1 the two interfaces together hold much more O than the semiconductor's formula gives, as the search could add and remove atoms; a real contact with less O to draw on could have another barrier", "at electron barriers under 0.27 eV the Fermi level is inside r²SCAN's own conduction band, whose electrons may hold the barrier up", "a negative interface energy may mean that the two crystals gain by reacting, or may come from where a free chemical potential was put in its range. The barrier is that of the arrangements found, and another search could give a different one", "the search could add or remove atoms at the chemical potentials given, as if from a reservoir, and the interface energy includes what that gained; had the two crystals been their only source, with pure elements left over, the same cells would give −0.11 J/m², or less if those elements reacted in turn"]}, "run_times": ["structure search with the learned potential PET-MAD (123 atoms): 727 s on 16 vCPUs (AMD EPYC).", "r²SCAN relaxation in our DFT code (123 atoms): 433 s on 16 vCPUs (Intel Xeon).", "r²SCAN single point in our DFT code (123 atoms): 1,117 s on 16 vCPUs (Intel Xeon)."]}